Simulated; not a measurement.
{"formula": "NaBa4B3N6", "space_group": "Im-3m", "property": "band gap", "method": {"name": "HSE06, without phonons or spin–orbit coupling, but for the values that name the coupling", "program": "dft", "known_error": "In our tests on 150 semiconductors to which it gave 1 to 4 eV, HSE06 missed the measured gap by 0.3 eV on average, and was up to about 1 eV too narrow in ionic ones."}, "notes": ["In our tests on 16 gaps under 4 eV, HSE06 with the coupling was 0.2 eV narrower than measured on average, and it can be 1 eV narrower in an ionic crystal."], "structure": {"cell": {"a": 7.913}, "sites": [["Na", "2a", 0, 0, 0], ["Ba", "8c", 0.25, 0.25, 0.25], ["B", "6b", 0, 0.5, 0.5], ["N", "12e", 0.3297, 0, 0]], "relaxed_in": "r²SCAN", "starting_structure": "a measured one from the Crystallography Open Database"}, "values": {"band_gap_eV": 3.21, "gap_type": "indirect", "valence_top_at": "H", "conduction_bottom_at": "Γ", "least_direct_gap_eV": 3.73, "least_direct_gap_at": "H", "band_gap_with_spin_orbit_eV": 3.14}, "ground_state": {"method": "r²SCAN", "program": "dft", "energy_above_hull_meV_per_atom": 0, "band_gap_eV": 2.58, "magnetic_order": "none"}, "notes_on_the_results": {"notes": ["The gap with spin–orbit coupling is HSE06's, less the 0.07 eV that the coupling takes from the gap in r²SCAN on this structure."]}, "run_times": {"this_property": ["HSE06 single point (14 atoms, 32 k-points): 12 s on 16 vCPUs (AMD EPYC).", "r²SCAN+SOC single point with band energies (14 atoms, 32 k-points, with a search for the band edges over many further k-points): 10 s on 16 vCPUs (AMD EPYC).", "Together these used 5.9 vCPU-minutes.", "Of these, the runs added for a study of the band edges with spin–orbit coupling (methods run: r²SCAN+SOC) used 2.7 vCPU-minutes.", "A calculation may also rest on runs that weren't added for it."]}}